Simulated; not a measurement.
{"formula": "ScZnGa2", "space_group": "P4/mmm", "property": "plasma frequency and Fermi velocity", "method": {"name": "r²SCAN", "program": "The DFT code and BoltzTraP2 26.3.1", "known_error": "In our tests on 28 metals, its plasma frequencies missed the measured ones by 13% in the median and were mostly too high, most of all in the magnets Fe and FeSn, at 1.7 and 2.6 times the measured."}, "notes": ["BoltzTraP2 interpolated the bands from 292 irreducible k-points. The sums over the Fermi surface are at 300 K, without spin–orbit coupling. The plasma frequency is Drude's, unscreened. All electrons are taken to have one mean free path λ, which isn't calculated. Correlations that make electrons heavier are left out."], "values": {"plasma_frequency_eV": 5.94, "rms_fermi_velocity_1e5_m_per_s": 9.02, "resistivity_times_mean_free_path_1e-16_ohm_m2": 13.3, "lowest_plasma_frequency_eV": 5.84, "highest_plasma_frequency_eV": 6.13, "resistivity_times_mean_free_path_along_best_axis_1e-16_ohm_m2": 12.2, "resistivity_times_mean_free_path_along_worst_axis_1e-16_ohm_m2": 13.9}, "structure": {"cell": {"a": 4.061, "c": 4.001}, "sites": [["Sc", "1a", 0, 0, 0], ["Zn", "1c", 0.5, 0.5, 0], ["Ga", "2e", 0, 0.5, 0.5]], "relaxed_in": "r²SCAN", "starting_structure": "a calculated one, made by putting other elements into a structure from the Materials Project or the Crystallography Open Database and relaxing it with the learned potential PET-OMat"}, "ground_state": {"method": "r²SCAN", "program": "dft", "energy_above_hull_meV_per_atom": 0, "magnetic_order": "none"}, "notes_on_the_results": {"notes": ["The plasma frequency is 5.84 eV in the ab plane and 6.13 along c, with a root mean square of 5.94. On their own k-mesh, these sums have 0.27 states per eV and atom at the Fermi level.", "The resistivity times λ is 13.9 × 10⁻¹⁶ Ω m² in the ab plane and 12.2 along c, with a harmonic mean of 13.3."]}, "run_times": {"this_property": ["r²SCAN single point with band energies, 3 runs (4 atoms, 640 k-points): from 7 s (bands at 115 k-points) to 10 s (bands at 320 k-points) on 4 vCPUs (AMD EPYC), summing to 26 s.", "BoltzTraP2, band interpolation and Boltzmann transport, 2 runs (4 atoms, 3 bands): 9 s (115 irreducible k-points) and 9 s (292 irreducible k-points) on 4 vCPUs (AMD EPYC).", "Together these used 2.9 vCPU-minutes."]}}